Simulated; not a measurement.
{"formula": "C7H2F4N2O", "space_group": "P2_1/c", "property": "electric field gradients and quadrupole couplings", "method": {"name": "r²SCAN+rVV10", "program": "dft", "known_error": "In our tests on 74 crystals, 83 quadrupole couplings of various elements lay typically 10% from the measured ones, and within 25% four times in five, though small ones can be far off."}, "notes": ["The gradients are for atoms at rest. Vzz is the tensor's principal value of largest size. A coupling is the size of eQVzz/h, for the isotope's tabulated quadrupole moment Q (Stone, IAEA, INDC(NDS)-0833, 2021). A site's number counts its element's sites in the structure's order.", "Our tests had no ²H, and no ¹⁴N in a molecule. Where water or a CH₃, NH₃ or NH₄ group turns, a measured coupling is an average, and can be far smaller.", "The remaining notes are on the crystal's structure and ground state.", "In a crystal of molecules, the gap in r²SCAN+rVV10 was typically 35 to 45% narrower than by G₀W₀ in our tests."], "caution": "Some of these results are doubtful; see the notes after them.", "values": {"sites": {"C1": {"Vzz_1e21_V_per_m2": 1.56, "asymmetry": 0.72}, "C2": {"Vzz_1e21_V_per_m2": 1.76, "asymmetry": 0.95}, "C3": {"Vzz_1e21_V_per_m2": -1.73, "asymmetry": 0.92}, "C4": {"Vzz_1e21_V_per_m2": 4.33, "asymmetry": 0.28}, "C5": {"Vzz_1e21_V_per_m2": 4.4, "asymmetry": 0.29}, "C6": {"Vzz_1e21_V_per_m2": 4.12, "asymmetry": 0.34}, "C7": {"Vzz_1e21_V_per_m2": 4.01, "asymmetry": 0.4}, "H1": {"Vzz_1e21_V_per_m2": 2.88, "asymmetry": 0.18, "isotope": "2H", "quadrupole_coupling_size_MHz": 0.199, "highest_NQR_line_MHz": 0.158}, "H2": {"Vzz_1e21_V_per_m2": 2.61, "asymmetry": 0.23, "isotope": "2H", "quadrupole_coupling_size_MHz": 0.18, "highest_NQR_line_MHz": 0.145}, "O": {"Vzz_1e21_V_per_m2": 12.2, "asymmetry": 0.79, "isotope": "17O", "quadrupole_coupling_size_MHz": 7.55, "highest_NQR_line_MHz": 2.07}, "N1": {"Vzz_1e21_V_per_m2": -7.21, "asymmetry": 0.42, "Vzz_axis": "at 87° to the line to its nearest atom, an H", "isotope": "14N", "quadrupole_coupling_size_MHz": 3.56, "highest_NQR_line_MHz": 3.05}, "N2": {"Vzz_1e21_V_per_m2": -7.05, "asymmetry": 0.45, "Vzz_axis": "at 89° to the line to its nearest atom, an H", "isotope": "14N", "quadrupole_coupling_size_MHz": 3.49, "highest_NQR_line_MHz": 3.01}, "F1": {"Vzz_1e21_V_per_m2": 28.9, "asymmetry": 0.1}, "F2": {"Vzz_1e21_V_per_m2": 28.7, "asymmetry": 0.1}, "F3": {"Vzz_1e21_V_per_m2": 29.1, "asymmetry": 0.14}, "F4": {"Vzz_1e21_V_per_m2": 29.4, "asymmetry": 0.13}}}, "structure": {"cell": {"a": 13.468, "b": 4.717, "c": 10.959, "beta": 100.15}, "sites": [["C", "4e", 0.0527, 0.1856, 0.4095], ["C", "4e", 0.2034, 0.5315, 0.9467], ["C", "4e", 0.2033, 0.1833, 0.5349], ["C", "4e", 0.289, 0.6917, 0.9452], ["C", "4e", 0.2882, 0.2415, 0.6217], ["C", "4e", 0.3748, 0.6302, 0.0315], ["C", "4e", 0.3747, 0.0841, 0.619], ["H", "4e", 0.0855, 0.6412, 0.7923], ["H", "4e", 0.0855, 0.0222, 0.0587], ["O", "4e", 0.0356, 0.7499, 0.6376], ["N", "4e", 0.1094, 0.5269, 0.8716], ["N", "4e", 0.1102, 0.1871, 0.0098], ["F", "4e", 0.2907, 0.6012, 0.3622], ["F", "4e", 0.2878, 0.0528, 0.2056], ["F", "4e", 0.4587, 0.721, 0.5326], ["F", "4e", 0.458, 0.1358, 0.7002]], "relaxed_in": "r²SCAN+rVV10", "starting_structure": "a measured one from the Crystallography Open Database"}, "ground_state": {"method": "r²SCAN+rVV10", "program": "dft", "energy_above_hull_meV_per_atom": 234, "magnetic_order": "none"}, "notes_on_the_results": {"notes": ["By Löwdin's projections, N1's p orbital along the axis of Vzz holds 1.59 electrons, and the two across it 1.24 each on average; N2's p orbital along the axis of Vzz holds 1.58 electrons, and the two across it 1.24 each on average. These counts move charge from anions to cations, so they compare only between sites with like neighbours, and to about 0.03 electron. In our tests such counts followed large changes of a gradient, but not always those of about 10%.", "Where the asymmetry is near 1, Vzz's sign and axis say little.", "The remaining notes are on the crystal's structure and ground state.", "Its volume ends 8% smaller than in the measured structure from which it began. The calculation leaves out thermal and zero-point expansion."]}, "run_times": {"this_property": ["r²SCAN+rVV10 single point with electric field gradients (64 atoms, 60 k-points): 32 s on 16 vCPUs (Intel Xeon).", "r²SCAN+rVV10 single point (64 atoms, 60 k-points): 57 s on 16 vCPUs (Intel Xeon).", "Together these used 24 vCPU-minutes."]}}